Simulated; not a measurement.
{"formula": "RuSi", "space_group": "P2_13", "property": "a dopant's or impurity's charge states, levels and formation energy", "of": {"defect": "interstitial Ta"}, "series": ["Guests between the atoms in RuSi (P2_13)", "Ta between the atoms in different crystals"], "results": {"r²SCAN": {"method": {"name": "r²SCAN supercell at one k-point, searched from several starting structures in PBEsol, with more supplied afterwards, corrected for its size, and set against HSE06's band edges, with the energies of the states that are stable or nearly so from a larger supercell of 160 atoms at four k-points", "program": "VASP 6.6.1 for the supercells and the alignment of the band edges, and our DFT code for the host's permittivities, gap in HSE06 and competing phases, with our own scripts for the search, the relaxations and the size correction", "known_error": "As it's run here, against 10 measured levels of interstitials (all in Si or Ge), this method was 0.08 eV off on average, or 7% of the gap (18% at worst), where guessing mid-gap is 27% off. Any that it didn't find in the gap (2) count as at its edge. That passed our mark. As it's run here, against 33 measured levels of 4d and 5d metals on a site (21 in Si or Ge), this method was 0.18 eV off on average, or 14% of the gap (35% at worst), and mostly too high, where guessing mid-gap is 26% off. Any that it didn't find in the gap (5) count as at its edge. That passed our mark. For impurities of all sorts it missed our pass mark in Ge, since it lacked over a fifth of the levels and it often mistook the change from one guest to another: 29 levels were 24% of the gap off on average, and mostly too high. The tests of the method as it's run here weren't blind: the calculation, and our rules for which values count, were refined after results on those cases had been seen, though nothing was fitted to them. Formation energies were checked only for 8 interstitial 3d metals in Si, and were 0.43 eV (16%) from measured ones on average, and mostly too low.", "formation_energies": "They are VASP's, all lowered by 0.16 eV, which is our DFT code's difference from it on single points at a charge of +2, each with its own elements. That is because VASP's PAW files here are lighter."}, "values": {"host_band_gap_in_HSE06_eV": 0.74, "stable_charges": [3, 2, 1, 0], "transition_levels": [{"charges": "+3/+2", "above_valence_band_eV": 0.16, "below_conduction_band_eV": 0.58}, {"charges": "+2/+1", "above_valence_band_eV": 0.39, "below_conduction_band_eV": 0.35}, {"charges": "+1/0", "rests_on": "a hydrogen-like model with r²SCAN's band mass", "above_valence_band_eV": 0.73, "below_conduction_band_eV": 0.01, "kind": "shallow donor"}], "formation_energy_with_fermi_level_at_valence_band_top_eV": {"+3": 5.1, "+2": 5.26, "+1": 5.66, "0": 6.39}, "formation_energy_with_fermi_level_in_mid_gap_eV": 6.0, "growth_for_these_energies": {"favours_the_defect": "most", "chemical_potentials_from_elements_at_0_K_eV": {"Ta": -0.8}, "in_equilibrium_with": ["solid TaRuSi (structure by analogy)"]}, "unpaired_electrons": {"+3": 0, "+2": 1, "+1": 0}, "capture_of_a_carrier": {"check_of_the_relaxation_energy": {"method": "r²SCAN in VASP, on its own structures, corrected for each cell's size", "in_the_first_supercell_at_one_k_point_eV": 0.05, "in_160_atoms_with_four_k_points_eV": 0.04, "doubt": "With the atoms held in the first supercell, that method's carrier may be mixed with its band, so that value isn't settled."}, "charge_before": 1, "captures": "hole", "zero_phonon_line_eV": 0.39, "relaxation_energy_eV": null, "mean_phonon_energy_meV": null, "huang_rhys_factor": null, "classical_barrier_to_nonradiative_capture_eV": null, "emission_peak_if_radiative_eV": null, "emission_width_at_300_K_eV": null}}, "bader_charges": {"method": "Bader's partition of r²SCAN's density in our DFT code, on VASP's structures and spins, in units of e. They are usually much smaller than formal charges.", "by_the_cell's_charge": {"+3": {"guest": 1.47, "nearest_neighbours": [{"element": "Ru", "count": 7, "mean_charge": -0.77, "in_the_perfect_crystal": -0.77}, {"element": "Si", "count": 6, "mean_charge": 0.7, "in_the_perfect_crystal": 0.77}]}, "+2": {"guest": 1.44, "nearest_neighbours": [{"element": "Ru", "count": 7, "mean_charge": -0.93, "in_the_perfect_crystal": -0.77}, {"element": "Si", "count": 7, "mean_charge": 0.83, "in_the_perfect_crystal": 0.77}]}, "+1": {"guest": 1.42, "nearest_neighbours": [{"element": "Ru", "count": 7, "mean_charge": -0.94, "in_the_perfect_crystal": -0.77}, {"element": "Si", "count": 7, "mean_charge": 0.81, "in_the_perfect_crystal": 0.77}]}}}, "second_code": {"method": "Our DFT code repeated the stable states in r²SCAN as single points on VASP's structures and spins, with its own PAW files and its own energies of the elements. It then searched each for a lower electronic state, with the spin free and the atoms held. The structures, the band edges, any change in a larger supercell and any hydrogen-like estimate are taken from the first calculation, so those aren't checked.", "levels_above_valence_band": {"(+3/+2)": {"VASP_eV": 0.16, "dft_eV": 0.16, "difference_as_percent_of_the_gap": 0.1}, "(+2/+1)": {"VASP_eV": 0.39, "dft_eV": 0.4, "difference_as_percent_of_the_gap": 0.4}}, "formation_energy_from_the_elements_in_mid_gap": {"VASP_eV": 5.37, "dft_eV": 5.2, "difference_as_percent": -3.1}, "search_by_charge": {"+3": "It found no state more than 0.05 eV lower.", "+2": "It found no state more than 0.05 eV lower.", "+1": "It found no state more than 0.05 eV lower."}}}, "HSE06": {"method": {"name": "HSE06 supercell at one k-point, with the atoms relaxed from where r²SCAN left them after a search in PBEsol, and from the structures that were supplied afterwards, and corrected for its size, with r²SCAN's changes of energy in a larger supercell of 160 atoms at four k-points", "program": "Our DFT code, after the semilocal runs in VASP 6.6.1, with our own scripts for the search, the relaxations and the size correction", "known_error": "As it's run here, against 9 measured levels of interstitials (all in Si or Ge), this method was 0.13 eV off on average, or 12% of the gap (28% at worst), where guessing mid-gap is 26% off. Any that it didn't find in the gap (2) count as at its edge. That missed our pass mark, since it lacked over a fifth of the levels. It gave no value for 1 more. As it's run here, against 33 measured levels of 4d and 5d metals on a site (21 in Si or Ge), this method was 0.12 eV off on average, or 10% of the gap (32% at worst), and mostly too high, where guessing mid-gap is 26% off. Any that it didn't find in the gap (6) count as at its edge. That passed our mark. For impurities of all sorts it missed our pass mark in Ge, since it lacked over a fifth of the levels and it often mistook the change from one guest to another: 30 levels were 24% of the gap off on average, and mostly too high. The tests of the method as it's run here weren't blind: the calculation, and our rules for which values count, were refined after results on those cases had been seen, though nothing was fitted to them."}, "values": {"host_band_gap_eV": 0.74, "stable_charges": [3, 2, 1, 0], "transition_levels": [{"charges": "+3/+2", "above_valence_band_eV": 0.18, "below_conduction_band_eV": 0.56}, {"charges": "+2/+1", "above_valence_band_eV": 0.3, "below_conduction_band_eV": 0.44}, {"charges": "+1/0", "above_valence_band_eV": 0.6, "below_conduction_band_eV": 0.15, "doubt": "One of its states may have a widely spread carrier, so it is less sure"}], "capture_of_a_carrier": {"charge_before": 2, "captures": "electron", "zero_phonon_line_eV": 0.44, "relaxation_energy_eV": null, "mean_phonon_energy_meV": null, "huang_rhys_factor": null, "classical_barrier_to_nonradiative_capture_eV": null, "emission_peak_if_radiative_eV": null, "emission_width_at_300_K_eV": null}}}, "DD-RSH-CAM": {"method": {"name": "DD-RSH-CAM supercell at one k-point, with the atoms relaxed from where r²SCAN left them after a search in PBEsol, and from the structures that were supplied afterwards, and corrected for its size, with r²SCAN's changes of energy in a larger supercell of 160 atoms at four k-points", "program": "Our DFT code, after the semilocal runs in VASP 6.6.1, with our own scripts for the search, the relaxations and the size correction", "known_error": "As it's run here, against 9 measured levels of interstitials (all in Si or Ge), this method was 0.23 eV off on average, or 20% of the gap (54% at worst), and mostly too high, where guessing mid-gap is 26% off. Any that it didn't find in the gap (2) count as at its edge. That missed our pass mark, since it lacked over a fifth of the levels. It gave no value for 1 more. As it's run here, against 31 measured levels of 4d and 5d metals on a site (21 in Si or Ge), this method was 0.17 eV off on average, or 13% of the gap (32% at worst), and mostly too high, where guessing mid-gap is 25% off. Any that it didn't find in the gap (6) count as at its edge. That passed our mark. It gave no value for 2 more. For impurities of all sorts it missed our pass mark in Ge, since it lacked over a fifth of the levels and it often mistook the change from one guest to another: 30 levels were 23% of the gap off on average, and mostly too high. The tests of the method as it's run here weren't blind: the calculation, and our rules for which values count, were refined after results on those cases had been seen, though nothing was fitted to them."}, "values": {"host_band_gap_eV": 0.47, "stable_charges": [2, 1, 0], "transition_levels": [{"charges": "+2/+1", "above_valence_band_eV": 0.17, "below_conduction_band_eV": 0.3}, {"charges": "+1/0", "rests_on": "a hydrogen-like model with r²SCAN's band mass", "above_valence_band_eV": 0.46, "below_conduction_band_eV": 0.01, "kind": "shallow donor"}], "capture_of_a_carrier": {"charge_before": 2, "captures": "electron", "zero_phonon_line_eV": 0.3, "relaxation_energy_eV": null, "mean_phonon_energy_meV": null, "huang_rhys_factor": null, "classical_barrier_to_nonradiative_capture_eV": null, "emission_peak_if_radiative_eV": null, "emission_width_at_300_K_eV": null}}}}, "agreement": "The functionals r²SCAN, HSE06 and DD-RSH-CAM agree that this defect can turn positive (a donor level), but not on its charges: in r²SCAN and HSE06 it is stable at a charge of +3, +2, +1 and 0; in DD-RSH-CAM at +2, +1 and 0. A level counts here however deep it is, and needn't dope the crystal. Of the levels that can be compared, (+1/0) differs most: r²SCAN, HSE06 and DD-RSH-CAM put it 99%, 81% and 98% of the way up their gaps, and differ by 18% of the gap. In r²SCAN and DD-RSH-CAM it is taken as shallow, with a hydrogen-like model's depth. These results aren't independent: they share the structures that were supplied, the hybrids otherwise start from r²SCAN's structures and spins, or from each other's, and try no other charge, and r²SCAN takes HSE06's band edges.", "formation_energy_from_the_elements_in_mid_gap": {"about": "The guest comes from its element at 0 K, and any atom that it replaces returns to its own, so no compound limits their chemical potentials. The Fermi level is in the middle of HSE06's gap, and each method has its own lowest charge there. The elements have r²SCAN's structures and magnetic orders in each method, but for weak moments and moves worth under 0.05 eV, and any change that r²SCAN found in a larger supercell is added in each. Unless it's noted otherwise, the r²SCAN and rev-vdW-DF2 values are VASP's, shifted by our DFT code's difference from it on single points in r²SCAN. The HSE06 value comes from the same code and supercells as its levels, with no dispersion forces. The rev-vdW-DF2 value comes from single points in VASP on r²SCAN's structures and spins, at each charge within 0.5 eV of the lowest in r²SCAN. HSE06's and rev-vdW-DF2's formation energies haven't been checked against measurements. The charge in mid-gap is +2 in r²SCAN, +1 in HSE06, +1 in rev-vdW-DF2. HSE06's value rests on elemental Ta, and a hybrid is poorly suited to a metal with partly filled d bands.", "r²SCAN": {"program": "VASP, shifted towards our DFT code", "charge": 2, "energy_eV": 5.2}, "HSE06": {"program": "our DFT code", "charge": 1, "energy_eV": 5.8, "by_charge_with_fermi_level_at_valence_band_top_eV": {"+3": 4.95, "+2": 5.13, "+1": 5.43, "0": 6.03}}, "rev-vdW-DF2": {"program": "VASP, shifted towards our DFT code", "charge": 1, "energy_eV": 5.26}, "agreement": {"on_the_sign": "they agree", "spread_eV": 0.6, "spread_as_percent_of_the_mean_size": 11}}, "explaining_quantities": {"about": "These are for the first supercell, and the charges that came out stable, except those whose energy is only an estimate. Each functional relaxes from the last one's structure, and stops once it's predicted to gain under 8 meV more (16 in r²SCAN, after its first step), so distances may be a few hundredths of an Å off its own minimum, or still the last one's. One k-point can split bonds that should be equal, by as much as 6% for a soft centre in a narrow gap, and so a splitting of that size doesn't show a real distortion. A guest's move off its site may be false too. Orbitals are Kohn–Sham ones at the supercell's one k-point, which misses the band edges, and count from that functional's own valence-band top with no correction for the cell's charge, so they aren't transition levels. The nearest atoms needn't all be bonded.", "host_band_edges_on_r²SCAN's_structure_with_the_mean_potentials_aligned": {"r²SCAN": {"valence_band_top_eV": 0.0, "conduction_band_bottom_eV": 0.29}, "HSE06": {"valence_band_top_eV": -0.31, "conduction_band_bottom_eV": 0.43}}, "host_static_permittivity_in_r²SCAN_principal_values": [49.6, 49.6, 49.6], "r²SCAN": {"moments_and_shares": "within VASP's atomic spheres", "by_charge": {"+3": {"nearest_atoms_Å": {"Ru": [2.54, 2.57, 2.59, 2.59, 2.61, 2.65, 2.68], "Si": [2.77, 2.84, 2.9, 2.97, 2.99]}, "largest_move_of_a_host_atom_Å": 3.02, "the_cell's_moment_μB": 0, "highest_filled_orbital": {"eV": -0.05, "percent_on_the_guest": 2}, "lowest_empty_orbital": {"eV": 0.22, "percent_on_the_guest": 1}}, "+2": {"nearest_atoms_Å": {"Ru": [2.52, 2.76, 2.83, 2.84, 2.9], "Si": [2.63, 2.64, 2.64, 2.73, 2.76, 2.8, 2.95]}, "largest_move_of_a_host_atom_Å": 2.55, "the_cell's_moment_μB": 1, "moment_on_the_guest_μB": -0.01, "highest_filled_orbital": {"eV": 0.06, "percent_on_the_guest": 1}, "lowest_empty_orbital": {"eV": 0.18, "percent_on_the_guest": 2}}, "+1": {"nearest_atoms_Å": {"Ru": [2.52, 2.77, 2.83, 2.84, 2.89], "Si": [2.63, 2.63, 2.63, 2.73, 2.75, 2.8, 2.94]}, "largest_move_of_a_host_atom_Å": 2.56, "the_cell's_moment_μB": 0, "highest_filled_orbital": {"eV": 0.11, "percent_on_the_guest": 1}, "lowest_empty_orbital": {"eV": 0.2, "percent_on_the_guest": 2}}}}, "HSE06": {"moments_and_shares": "Hirshfeld's and Voronoi's, in our DFT code", "by_charge": {"+3": {"nearest_atoms_Å": {"Ru": [2.53, 2.57, 2.58, 2.59, 2.62, 2.68, 2.7], "Si": [2.76, 2.81, 2.89, 2.99, 3.0]}, "largest_move_of_a_host_atom_Å": 3.0, "the_cell's_moment_μB": 0, "highest_filled_orbital": {"eV": -0.13, "percent_on_the_guest": 3}, "lowest_empty_orbital": {"eV": 0.7, "percent_on_the_guest": 1}}, "+2": {"nearest_atoms_Å": {"Ru": [2.5, 2.74, 2.82, 2.85, 2.91], "Si": [2.64, 2.65, 2.66, 2.73, 2.76, 2.81, 2.91]}, "largest_move_of_a_host_atom_Å": 2.52, "the_cell's_moment_μB": 1, "moment_on_the_guest_μB": 0.0, "highest_filled_orbital": {"eV": 0.04, "percent_on_the_guest": 1}, "lowest_empty_orbital": {"eV": 0.63, "percent_on_the_guest": 3}}, "+1": {"nearest_atoms_Å": {"Ru": [2.51, 2.74, 2.82, 2.85, 2.89], "Si": [2.64, 2.65, 2.66, 2.74, 2.77, 2.81, 2.91]}, "largest_move_of_a_host_atom_Å": 2.55, "the_cell's_moment_μB": 0, "highest_filled_orbital": {"eV": 0.11, "percent_on_the_guest": 1}, "lowest_empty_orbital": {"eV": 0.64, "percent_on_the_guest": 4}}, "0": {"nearest_atoms_Å": {"Si": [2.48, 2.55, 2.59, 2.62, 2.74, 2.77, 2.79], "Ru": [2.53, 2.81, 2.84, 2.91, 2.92]}, "largest_move_of_a_host_atom_Å": 2.52, "the_cell's_moment_μB": 1, "moment_on_the_guest_μB": 0.01, "highest_filled_orbital": {"eV": 0.05, "percent_on_the_guest": 5}, "lowest_empty_orbital": {"eV": 0.59, "percent_on_the_guest": 2}}}}, "DD-RSH-CAM": {"moments_and_shares": "Hirshfeld's and Voronoi's, in our DFT code", "by_charge": {"+2": {"nearest_atoms_Å": {"Ru": [2.51, 2.75, 2.82, 2.85, 2.9], "Si": [2.64, 2.65, 2.65, 2.73, 2.76, 2.8, 2.92]}, "largest_move_of_a_host_atom_Å": 2.54, "the_cell's_moment_μB": 1, "moment_on_the_guest_μB": -0.01, "highest_filled_orbital": {"eV": 0.0, "percent_on_the_guest": 1}, "lowest_empty_orbital": {"eV": 0.34, "percent_on_the_guest": 3}}, "+1": {"nearest_atoms_Å": {"Ru": [2.51, 2.76, 2.83, 2.85, 2.89], "Si": [2.64, 2.65, 2.65, 2.74, 2.76, 2.81, 2.91]}, "largest_move_of_a_host_atom_Å": 2.55, "the_cell's_moment_μB": 0, "highest_filled_orbital": {"eV": 0.08, "percent_on_the_guest": 2}, "lowest_empty_orbital": {"eV": 0.36, "percent_on_the_guest": 3}}}}}, "structure": {"host": {"relaxed_in": "r²SCAN", "relaxed_by": "our DFT code", "cell": {"a": 4.705}, "sites": [["Ru", "4a", 0.1206, 0.1206, 0.1206], ["Si", "4a", 0.4124, 0.4124, 0.4124]], "starting_structure": "a calculated one from the Materials Project"}, "defect_in_r²SCAN": {"supercell_vectors_Å": [[0.0, -4.705, -9.41], [-9.41, 0.0, 4.705], [-4.705, 9.41, 0.0]], "the_16_nearest_atoms_from_the_guest_by_charge_Å": {"+3": [["Ru", 1.6, -1.58, 1.17], ["Ru", 0.1, 2.32, -1.11], ["Ru", -2.36, 1.07, -0.07], ["Ru", -1.03, -0.04, -2.38], ["Ru", -1.27, 0.0, 2.28], ["Ru", 2.44, 1.04, 0.05], ["Ru", 0.03, -2.45, -1.1], ["Si", -0.91, -2.26, 1.33], ["Si", 1.0, -0.02, 2.66], ["Si", -0.89, 2.41, 1.33], ["Si", 1.44, 0.87, -2.45], ["Si", 2.33, -1.55, -1.05], ["Si", -2.46, -1.43, -1.02], ["Si", 2.37, 1.74, 2.42], ["Ru", -3.48, -1.32, 1.16], ["Ru", 1.33, 3.47, 1.19]], "+2": [["Ru", -1.06, 2.29, -0.08], ["Si", 0.99, -0.17, -2.43], ["Si", -1.38, 1.15, -1.93], ["Si", -2.43, -1.03, 0.05], ["Si", 1.04, -0.2, 2.51], ["Si", 0.1, -2.59, 0.94], ["Ru", -1.2, -1.13, 2.22], ["Si", 2.56, -1.11, 0.08], ["Ru", 2.39, 1.06, 1.06], ["Ru", 1.04, -2.3, -1.3], ["Ru", 1.18, 2.25, -1.39], ["Si", 0.72, 2.6, 1.18], ["Ru", -1.3, -1.14, -2.44], ["Ru", -2.58, 1.07, 1.15], ["Si", -1.44, 1.35, 3.25], ["Si", 3.37, 1.33, -1.5]], "+1": [["Ru", -1.06, 2.29, -0.08], ["Si", -2.42, -1.03, 0.05], ["Si", 0.99, -0.17, -2.43], ["Si", -1.38, 1.15, -1.93], ["Si", 1.05, -0.21, 2.51], ["Si", 0.11, -2.59, 0.93], ["Ru", -1.19, -1.14, 2.22], ["Si", 2.57, -1.12, 0.08], ["Ru", 2.4, 1.06, 1.06], ["Ru", 1.04, -2.29, -1.31], ["Ru", 1.19, 2.24, -1.38], ["Si", 0.71, 2.6, 1.19], ["Ru", -1.3, -1.14, -2.43], ["Ru", -2.58, 1.06, 1.16], ["Si", -1.44, 1.35, 3.26], ["Si", -1.42, -3.34, -1.49]]}}}, "notes": {"on all the methods": ["Charges from +3 to −1 were calculated, in a supercell of 72 atoms whose images lie 10.5 Å apart. There, at one mean-value k-point, away from Γ, VASP relaxed 85 defect structures with PBEsol, and then, with r²SCAN, the best at each charge that the defect held. A relaxation stops, often at its first step in the second functional, once it is predicted to gain under 4 meV more in the first or 8 meV in the second (16 after its first step), and that gain is counted. One that runs out of steps may have up to 50 meV left. The size correction (after Kumagai and Oba) uses a static permittivity of 50. Across a direct gap of only 0.43 eV that permittivity may be too large, and so the correction too small. Of the structures in PBEsol, 60 began from random places, at charges of +3, +2, +1, 0 and −1, and 24 of these came to no usable end. Where PBEsol left other forms near the best there, the lowest few were relaxed in r²SCAN too. That stage, with its finds carried to nearby charges, lowered the first supercell's own state by 0.14 eV at +3 and 0.25 eV at +1. Since the first supercell's size can decide between close structures, two more of them, at charges of +2 and +1, were relaxed in r²SCAN in a larger one too. Of those, one gave no usable energy. No clearly lower state came of that. After all that, four more structures were supplied, since other runs of ours suggested a lower state or a further stable charge. At +3 and 0 there were two that we had reached by relaxations, at this charge or others, from a starting structure with the guest in a host atom's place and that atom beside it. At +2 and +1 there were two that we had reached by relaxations, at this charge or others, from a structure that our searches by DFT had found for another guest in this crystal. Each was relaxed in r²SCAN in the first supercell and, if it was sound there, in the larger one, which decides. That lowered r²SCAN's own state by 0.19 eV at +3, 0.51 eV at +2, 0.66 eV at +1 and 0.32 eV at 0. Each form that we had reached so was also tried in PBEsol at any nearby charge where it seemed promising, and only the best were supplied.", "But for what was supplied, only its likeliest places and some random ones were calculated, so a lower one may have been missed.", "A guest that takes a host atom's site, and leaves that atom between the others, can count as this defect too, but the search often misses such forms. The values aren't compared with those of the two as separate defects, which may cost less.", "Only the nearest neighbours are listed, so longer bonds may be left out.", "Every value leaves out spin–orbit coupling, which in r²SCAN narrows the host's gap by 0.07 eV (25%). It is strong in the 5d shell of Ta, so any level or spin that involves that shell is less sure.", "The host was relaxed with its symmetry kept. On a coarser k-mesh that both codes took, VASP's gap with the supercell's PAW files differs from our DFT code's in HSE06 by −0.002 eV (−0.3%), and in DD-RSH-CAM by −0.002 eV (−0.4%).", "DD-RSH-CAM's share of exact exchange comes from the electronic permittivity in r²SCAN, and wasn't made self-consistent. Fitted to the screening in the random-phase approximation on r²SCAN's bands, its inverse range is 1.54 Å⁻¹.", "The search can still miss a lower structure. In 91 settled defects of a random sample, twelve further random starting structures at each charge that they held lowered the least energy at some Fermi level by over 0.1 eV in 11, in r²SCAN's first supercell. The median of those falls was 0.4 eV (17% of the gap), and the largest 1.9 eV. Counting unstable charges too, 27 of 424 states fell by over 0.1 eV. This record's values include no such further random structures.", "At a charge of +3 and +1, the stage with random starts replaced the search's earlier state, for a gain of under 0.5 eV. That earlier state may not have gone on to any larger supercell or hybrid, where it could be the lower. ", "To scale any error here, 0.1 eV is 13% of this crystal's gap in HSE06. The tests and other runs of ours that the methods' notes cite mostly used earlier builds of the programs."], "on r²SCAN": ["Aligned by the mean electrostatic potential, HSE06's valence-band top lies 0.31 eV below r²SCAN's, and its conduction-band bottom 0.14 eV above r²SCAN's, whose gap is 0.29 eV with the supercell's settings. Unless it is said below, a deep level stays put while those edges move, so its depth changes by that edge's shift.", "With r²SCAN, VASP also relaxed the states that are stable or nearly so in a larger supercell, of 160 atoms whose images lie 14.1 Å apart, and corrected them likewise. That changed their energies by +0.12 eV at +3, −0.03 eV at +2, −0.03 eV at +1, −0.01 eV at 0 and +0.21 eV at −1. In that cell they and the perfect crystal were last relaxed with four k-points in place of one, which by itself changed their energies by up to 0.07 eV, except that a state with a trapped or a widely spread carrier kept one, and takes that change from a state without it. One more state was run in that cell, but at a charge of +3 in a form that isn't r²SCAN's stable one, a filled level lies too near an empty one there to be sure that it holds its electrons, so its energy is less sure. The results include those changes, while the structures and the relaxation that follows a capture are the first cell's. Any other charge takes the change of the nearest one that was repeated. Counting from the valence-band top, the first cell alone gave (+3/+2) at 0.31 eV; (+2/+1) at 0.39 eV; (+1/0) shallow, about 0.011 eV from the conduction-band bottom by a hydrogen-like model. A still larger cell might move (+3/+2) by up to as much again, either way.", "The level (+1/0) is shallow: no deeper state of its electron was found by a search that began in PBEsol, and a hydrogen-like model with a calculated band mass of 2 free-electron masses binds it by roughly 0.011 eV. No negative state was found to be stable in the gap (though the crossing (+1/−1) lies only 0.27 eV inside the conduction band).", "At a charge of +3, it has 7 Ru at 2.54 to 2.68 Å and 6 Si at 2.77 to 3.03 Å, and one Si atom has moved 3.0 Å away from it. At a charge of +2, with one unpaired electron and 50% of the atoms' spin on six Ru, it has 7 Ru at 2.52 to 3.02 Å and 7 Si at 2.63 to 2.95 Å, and one Ru atom has moved 2.6 Å away from it. At a charge of +1, it has 7 Ru at 2.52 to 3.02 Å and 7 Si at 2.63 to 2.94 Å, and one Ru atom has moved 2.6 Å away from it.", "At a charge of −1 it or the atoms near it can rearrange, but the best such structure that was found misses being stable by 0.55 eV where it comes nearest: it has 5 Si at 2.46 to 2.93 Å and 7 Ru at 2.49 to 2.80 Å, and one Si atom has moved 2.2 Å away from it.", "From its element at 0 K, whatever else that would form, it costs 0.80 eV less.", "At a charge of +1 the defect can capture a hole from the valence-band top, which frees 0.39 eV. The atoms then move, by 0.8 amu^½ Å in mass-weighted distance. Any error in HSE06's gap passes into these energies. With the atoms held, the captured hole's level lies near its band as the supercell's own run has that, which needn't be at the edge from which these energies count. So it may be mixed with that band's states, which would weaken the forces, and the relaxation energy, the phonons' energy, the Huang–Rhys factor, the barrier and any emission aren't settled. This isn't the light of a transition within Ta's own d or f shells, which wasn't calculated. In our tests of an earlier version of this method in GaN, emission peaks were 0.15 to 0.9 eV too low, or 4 to 26% of its gap.", "Where Ta has a partly filled d or f shell, its levels are less sure, since r²SCAN misplaces such a shell. That near the valence-band top, and at so high a charge, (+3/+2) may not lie in the gap at all, given the error of the correction for the cell's size.", "These numbers aren't settled, and are only for information. With the Fermi level at the valence-band top, the formation energy came out at 7.68 eV at a charge of −1.", "The level (+3/+2) lies inside r²SCAN's own valence band, and would leave the gap if it moved with that edge to HSE06's. The charge +2 is stable by only 0.12 eV, which is within this method's error, so it may not be stable at all.", "The chemical potentials rest on energies at 0 K in r²SCAN, by our DFT code, of the elements, the host and any competing phases, each relaxed within its symmetry and searched for lower magnetic states in small cells. Those phases were picked from lists of known and predicted crystals by earlier calculations and learned potentials' estimates, so one may have been missed. Unmeasured cells that seem to be only the host with a little of the guest weren't counted.", "At a charge of +3 it has in effect taken one Si's site in the first supercell, so the atom without a site is the host's.", "At a charge of +2 and +1 it has in effect taken one Ru's site in the first supercell, so the atom without a site is the host's."], "on HSE06": ["Our DFT code then relaxed the perfect cell and nine of the defect's structures in HSE06, on the same lattice. The perfect cell's atoms moved by up to 0.02 Å, which gained 0.09 eV, and the defect's structures were given the same moves beforehand. The valence-band top and the gap of 0.74 eV are HSE06's by our DFT code for the crystal's own cell, whose atoms were relaxed likewise, but on a k-mesh and with its symmetry kept. That hardly changed the gap.", "A carrier that is widely spread in r²SCAN isn't shown to be localised in the hybrid. Such an electron's level is less sure, and for interstitial 3d metals in Si has come out too shallow.", "At each structure's end our DFT code searched for a lower electronic state, with the net spin free. The atoms were held in that search, so it can miss a state that is lower only once they have moved. For the states that count it found none more than 0.03 eV lower.", "Last, this hybrid relaxed the defect straight from each supplied structure. At +3, +2, +1 and 0 that gave the state that counts, whose gain on relaxing is from there.", "With r²SCAN, VASP also relaxed the states that are stable or nearly so in a larger supercell, of 160 atoms whose images lie 14.1 Å apart, and corrected them likewise. That changed their energies by +0.12 eV at +3, −0.03 eV at +2, −0.03 eV at +1, −0.01 eV at 0 and +0.21 eV at −1. In that cell they and the perfect crystal were last relaxed with four k-points in place of one, which by itself changed their energies by up to 0.07 eV, except that a state with a trapped or a widely spread carrier kept one, and takes that change from a state without it. One more state was run in that cell, but at a charge of +3 in a form that isn't r²SCAN's stable one, a filled level lies too near an empty one there to be sure that it holds its electrons, so its energy is less sure. HSE06 wasn't run in that cell, and its energies at those charges are given the same changes. A still larger cell might move a level by up to as much again, either way. Any other charge takes the change of the nearest one that was repeated.", "As the Fermi level rises through the gap, the defect's charge goes from +3 to +2, then +1, then 0. (+3/+2) lies 0.18 eV above the valence-band top and 0.56 eV below the conduction-band bottom. (+2/+1) lies 0.30 eV above the valence-band top and 0.44 eV below the conduction-band bottom. (+1/0) lies 0.60 eV above the valence-band top and 0.15 eV below the conduction-band bottom. No negative state was found to be stable in the gap (though the crossing (0/−1) lies only 0.22 eV inside the conduction band).", "Counting from the valence-band top, the study from r²SCAN's energies, in the same gap, has (+3/+2) at 0.16 eV; (+2/+1) at 0.39 eV; (+1/0) shallow, about 0.011 eV from the conduction-band bottom by a hydrogen-like model.", "At a charge of +3, it has 7 Ru at 2.53 to 2.70 Å and 6 Si at 2.76 to 3.03 Å, and one Si atom has moved 3.0 Å away from it. At a charge of +2, with one unpaired electron and 74% of the atoms' spin on seven Ru, it has 7 Ru at 2.50 to 3.03 Å and 7 Si at 2.64 to 2.91 Å, and one Ru atom has moved 2.5 Å away from it. At a charge of +1, it has 7 Ru at 2.51 to 3.02 Å and 7 Si at 2.64 to 2.91 Å, and one Ru atom has moved 2.6 Å away from it. At a charge of 0, with one unpaired electron and 52% of the atoms' spin on four Ru, it has 7 Si at 2.48 to 2.79 Å and 7 Ru at 2.53 to 2.99 Å, and one Ru atom has moved 2.5 Å away from it.", "At a charge of −1 it can rearrange, but the best such structure that was found misses being stable by 0.22 eV where it comes nearest: it has 6 Si at 2.48 to 3.01 Å and 7 Ru at 2.51 to 2.78 Å, and one Si atom has moved 2.3 Å away from it.", "The defect's own relaxation in HSE06 gained 0.04 eV at +3, 0.10 eV at +2, 0.17 eV at +1, 0.14 eV at 0 and 0.22 eV at −1.", "At a charge of +2 the defect can capture an electron from the conduction-band bottom, which frees 0.44 eV. The atoms then move, by 1.3 amu^½ Å in mass-weighted distance. Any error in HSE06's gap passes into these energies. With the atoms held, the captured electron's level lies near its band as the supercell's own run has that, which needn't be at the edge from which these energies count. So it may be mixed with that band's states, which would weaken the forces, and the relaxation energy, the phonons' energy, the Huang–Rhys factor, the barrier and any emission aren't settled. This isn't the light of a transition within Ta's own d or f shells, which wasn't calculated. This hybrid's light, as it's calculated here, wasn't checked against measurement. This capture's relaxation rests on one k-point in the first supercell, and has no usable check on more. ", "Where Ta has a partly filled d or f shell, its levels are less sure, since its starting structures and spins come mostly from semilocal functionals, and a hybrid too can misplace such a shell. That near the valence-band top, and at so high a charge, (+3/+2) may not lie in the gap at all, given the error of the correction for the cell's size.", "The charge +2 is stable by only 0.06 eV, which is within this method's error, so it may not be stable at all.", "At a charge of +3 it has in effect taken one Si's site in the first supercell, so the atom without a site is the host's.", "At a charge of +2, +1 and 0 it has in effect taken one Ru's site in the first supercell, so the atom without a site is the host's."], "on DD-RSH-CAM": ["Our DFT code then relaxed the perfect cell and nine of the defect's structures in DD-RSH-CAM, on the same lattice. The perfect cell's atoms moved by up to 0.01 Å, which gained 0.03 eV, and the defect's structures were given the same moves beforehand. The valence-band top and the gap of 0.47 eV are DD-RSH-CAM's by our DFT code for the crystal's own cell, whose atoms were relaxed likewise, but on a k-mesh and with its symmetry kept. That hardly changed the gap. DD-RSH-CAM's share of exact exchange falls from 100% at short range to 3% at long range, which is the inverse of the crystal's electronic permittivity, and is half way between at 0.3 Å. Where a band edge is made of d levels whose shell isn't full, DD-RSH-CAM's gap can be far too wide: by 1 to 3 eV in the monoxides from MnO to NiO (Liu et al., 2020, J. Phys.: Condens. Matter 32, 015502). In our tests it is 0.7 eV too wide in TiO₂, whose shell is empty, and in LiCoO₂, whose cobalt has no moment, it is 6.5 eV where HSE06 gives 4.2.", "At each structure's end our DFT code searched for a lower electronic state, with the net spin free. The atoms were held in that search, so it can miss a state that is lower only once they have moved. For the states that count it found none more than 0.03 eV lower.", "Last, this hybrid relaxed the defect straight from each supplied structure. At +3, +2, +1 and 0 that gave the state that counts, whose gain on relaxing is from there.", "With r²SCAN, VASP also relaxed the states that are stable or nearly so in a larger supercell, of 160 atoms whose images lie 14.1 Å apart, and corrected them likewise. That changed their energies by +0.12 eV at +3, −0.03 eV at +2, −0.03 eV at +1, −0.01 eV at 0 and +0.21 eV at −1. In that cell they and the perfect crystal were last relaxed with four k-points in place of one, which by itself changed their energies by up to 0.07 eV, except that a state with a trapped or a widely spread carrier kept one, and takes that change from a state without it. One more state was run in that cell, but at a charge of +3 in a form that isn't r²SCAN's stable one, a filled level lies too near an empty one there to be sure that it holds its electrons, so its energy is less sure. DD-RSH-CAM wasn't run in that cell, and its energies at those charges are given the same changes. A still larger cell might move a level by up to as much again, either way. Any other charge takes the change of the nearest one that was repeated.", "As the Fermi level rises through the gap, the defect's charge goes from +2 to +1, then 0. (+2/+1) lies 0.17 eV above the valence-band top and 0.30 eV below the conduction-band bottom. (+1/0) is shallow: no deeper state of its electron was found, and a hydrogen-like model with a calculated band mass of 2 free-electron masses binds it by roughly 0.011 eV. No negative state was found to be stable in the gap (though the crossing (+1/−1) lies only 0.13 eV inside the conduction band).", "Counting from the valence-band top, the study from r²SCAN's energies, in HSE06's gap of 0.7 eV, has (+3/+2) at 0.16 eV; (+2/+1) at 0.39 eV; (+1/0) shallow, about 0.011 eV from the conduction-band bottom by a hydrogen-like model. That puts (+3/+2) 0.58 eV and (+2/+1) 0.35 eV below HSE06's conduction-band bottom.", "At a charge of +2, with one unpaired electron and 65% of the atoms' spin on six Ru, it has 7 Ru at 2.51 to 3.02 Å and 7 Si at 2.64 to 2.92 Å, and one Ru atom has moved 2.5 Å away from it. At a charge of +1, it has 7 Ru at 2.51 to 3.02 Å and 7 Si at 2.64 to 2.91 Å, and one Ru atom has moved 2.5 Å away from it.", "At a charge of +3 it can rearrange, but the best such structure that was found misses being stable by 0.06 eV where it comes nearest: it has 7 Ru at 2.53 to 2.69 Å and 6 Si at 2.77 to 3.03 Å, and one Si atom has moved 3.0 Å away from it.", "The defect's own relaxation in DD-RSH-CAM gained 0.03 eV at +3, 0.04 eV at +2, 0.06 eV at +1, 0.06 eV at 0 and 0.16 eV at −1.", "At a charge of +2 the defect can capture an electron from the conduction-band bottom, which frees 0.30 eV. The atoms then move, by 1.1 amu^½ Å in mass-weighted distance. Any error in DD-RSH-CAM's gap passes into these energies. With the atoms held, the captured electron's level lies near its band as the supercell's own run has that, which needn't be at the edge from which these energies count. So it may be mixed with that band's states, which would weaken the forces, and the relaxation energy, the phonons' energy, the Huang–Rhys factor, the barrier and any emission aren't settled. This isn't the light of a transition within Ta's own d or f shells, which wasn't calculated. This hybrid's light, as it's calculated here, wasn't checked against measurement. This capture's relaxation rests on one k-point in the first supercell, and has no usable check on more. ", "Where Ta has a partly filled d or f shell, its levels are less sure, since its starting structures and spins come mostly from semilocal functionals, and a hybrid too can misplace such a shell. That near the valence-band top, and at so high a charge, (+2/+1) may not lie in the gap at all, given the error of the correction for the cell's size.", "A shallow level's depth isn't the hybrid's own, since the model takes the mass and permittivity that the study in r²SCAN used.", "At a charge of +2 and +1 it has in effect taken one Ru's site in the first supercell, so the atom without a site is the host's."]}, "run_times": ["HSE06 single point, with a search for lower states, in our DFT code (72 atoms): 328 s on 8 vCPUs (AMD EPYC).", "HSE06 relaxation, with a search for lower states, in our DFT code, 6 runs (72 to 73 atoms): 187 to 6,331 s each on 8 vCPUs (AMD EPYC, Intel Xeon).", "HSE06 band edges of the host in our DFT code (8 atoms): 9 s on 16 vCPUs (AMD EPYC).", "HSE06 relaxation of the host's own cell in our DFT code (8 atoms): 15 s on 8 vCPUs (AMD EPYC).", "HSE06 band edges of the host in our DFT code (8 atoms): 16 s on 8 vCPUs (Intel Xeon).", "DD-RSH-CAM single point, with a search for lower states, in our DFT code (72 atoms): 441 s on 8 vCPUs (AMD EPYC).", "DD-RSH-CAM relaxation, with a search for lower states, in our DFT code, 6 runs (72 to 73 atoms): 166 to 2,528 s each on 8 vCPUs (AMD EPYC, Intel Xeon).", "DD-RSH-CAM band edges of the host in our DFT code (8 atoms): 11 s on 16 vCPUs (AMD EPYC).", "DD-RSH-CAM relaxation of the host's own cell in our DFT code (8 atoms): 20 s on 8 vCPUs (AMD EPYC).", "DD-RSH-CAM band edges of the host in our DFT code (8 atoms): 23 s on 8 vCPUs (AMD EPYC).", "HSE06 relaxation, with a search for lower states, in our DFT code, 4 runs (73 atoms): 18 to 50 s each on one H100.", "HSE06 single point, with a search for lower states, in our DFT code (73 atoms): 12 s on one H100.", "DD-RSH-CAM relaxation, with a search for lower states, in our DFT code, 4 runs (73 atoms): 25 to 75 s each on one H100.", "DD-RSH-CAM single point, with a search for lower states, in our DFT code (73 atoms): 17 s on one H100.", "HSE06 single point of a reference in our DFT code (1 atoms): 31 s on 8 vCPUs (Intel Xeon).", "r²SCAN single point, with a search for lower states, in our DFT code, 4 runs (72 to 73 atoms): 152 to 477 s each on 8 vCPUs (Intel Xeon).", "r²SCAN single point of a reference in our DFT code (1 atoms): 16 s on 8 vCPUs (Intel Xeon)."]}